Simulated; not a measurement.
{"formula": "Pd5Bi2", "space_group": "Cccm", "property": "Bader charges", "method": {"name": "r²SCAN, with Bader's analysis of the density", "program": "our DFT code", "known_error": "In our tests on over 100 crystals, our DFT code's and VASP's mean charges of an element differed by 0.01 e in the median, and by about 0.3 e at most, in perchlorates, where our DFT code's match a calculation with all the electrons."}, "notes": ["Sites are numbered by element in the order of the structure's list, and are given only where an element's atoms differ by 0.05 e or more.", "A Bader charge is not an oxidation state: in a salt it's usually smaller, and in an alloy it also counts how the atoms share the space.", "Our own script averages the atoms' charges, and gives any maximum of the density on a bond between two like atoms of a non-metal or metalloid to those atoms.", "Electrons between the atoms, as in an electride, count as an atom's unless the density has a maximum there.", "The values leave out spin–orbit coupling."], "values": {"mean_charges_e": {"Pd": -0.23, "Bi": 0.57}, "charges_of_unlike_sites_e": {"Pd1": -0.21, "Pd2": -0.2, "Pd3": -0.26}, "mean_basin_volumes_Å3": {"Pd": 17.0, "Bi": 20.9}}, "structure": {"cell": {"a": 6.824, "b": 12.725, "c": 5.846}, "sites": [["Pd", "4a", 0, 0, 0.25], ["Pd", "8h", 0, 0.228, 0.25], ["Pd", "8l", 0.2113, 0.3803, 0], ["Bi", "8l", 0.2048, 0.6063, 0]], "relaxed_in": "r²SCAN", "starting_structure": "a calculated one from the Alexandria database"}, "ground_state": {"method": "r²SCAN", "program": "our DFT code", "energy_above_hull_meV_per_atom": 27, "magnetic_order": "none"}, "notes_on_the_results": {"notes": ["The remaining notes are on the crystal's structure and ground state.", "The crystal lies 27 meV per atom above another structure of this formula, one from the Materials Project in space group C2/m."]}, "run_times": {"this_property": ["Our DFT code, r²SCAN single point with Bader charges (14 atoms, 336 k-points): 14 s on 16 vCPUs (Intel Xeon)."]}}